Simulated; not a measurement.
{"formula": "CaBr2·6H2O", "space_group": "P321", "property": "point defect", "of": {"defect": "interstitial Br"}, "method": {"name": "r²SCAN+rVV10 supercell at one k-point, searched from several starting structures in PBEsol, corrected for its size, and set against HSE06's band edges", "program": "VASP 6.6.1, with our DFT code for the band edges and the permittivity, and pydefect 0.10.1 for the correction"}, "notes": ["Charges from +1 to −1 were calculated, in a supercell of 126 atoms whose images lie 11.2 Å apart. There, at one mean-value k-point, away from Γ, VASP relaxed twelve defect structures with PBEsol, and then, with r²SCAN+rVV10, the best at each charge that the defect held. A relaxation stops, often at its first step in the second functional, once it is predicted to gain under 4 meV more in the first or 8 meV in the second, and that gain is counted. One that runs out of steps may have up to 50 meV left. The size correction (after Kumagai and Oba) uses a static permittivity of 5.4 to 9.3 by axis.", "Only its likeliest places were calculated, so a lower one may have been missed. Only the nearest neighbours are listed, so longer bonds may be left out.", "The remaining notes are on the crystal's structure and ground state.", "The gap in r²SCAN+rVV10 is typically 20 to 30% too narrow, by our tests."], "caution": "Some of these results are doubtful; see the notes after them.", "structure": {"cell": {"a": 8.053, "c": 3.903}, "sites": [["Ca", "1a", 0, 0, 0], ["O", "3e", 0.3015, 0, 0], ["O", "3f", 0.7952, 0, 0.5], ["H", "6g", 0.0968, 0.4229, 0.0984], ["H", "6g", 0.1097, 0.7759, 0.5286], ["Br", "2d", "1/3", "2/3", 0.4447]], "relaxed_in": "r²SCAN+rVV10", "starting_structure": "a measured one from the Crystallography Open Database"}, "values": {"stable_charges": null, "transition_levels": null, "formation_energy_with_fermi_level_at_valence_band_top_eV": null, "formation_energy_with_fermi_level_in_mid_gap_eV": null}, "ground_state": {"method": "r²SCAN+rVV10", "program": "our DFT code", "energy_above_hull_meV_per_atom": 0, "magnetic_order": "none"}, "notes_on_the_results": {"notes": ["The band edges are HSE06's, by our DFT code, 5.4 eV apart. Aligned by the mean electrostatic potential, HSE06's valence-band top lies 0.44 eV below r²SCAN+rVV10's, and its conduction-band bottom 0.38 eV above r²SCAN+rVV10's, whose gap is 4.54 eV with the supercell's settings. Unless it is said below, a deep level stays put while those edges move, so its depth changes by that edge's shift.", "The defect's levels aren't settled, since at a charge of −1 the whole cell rearranged. Started from the same rearrangement, the perfect supercell gains nothing that matters in PBEsol, so the rearrangement is the defect's own, and reaches too far for this cell.", "The study goes on without counting those runs of the defect, so none of the numbers below is settled. As the Fermi level rises through the gap, the defect's charge goes from 0 to −1. (0/−1) lies 2.27 eV above the valence-band top and 3.09 eV below the conduction-band bottom: its hole traps itself on a pair of Br that were 3.45 Å apart. That comes from the closed shell's own orbital, counted from the band edge, which avoids the self-interaction that spreads such a carrier. This level moves with that edge, so HSE06's shift is no part of its depth.", "At a charge of −1, it has 6 H at 2.18 to 2.66 Å and 1 Ca at 2.84 Å, and one O atom has moved 1.6 Å away from it. At a charge of 0 the defect has the trapped hole. It is shared by two Br, which close from 3.45 to 2.86 Å and hold 56% and 35% of its orbital.", "Formation energy, not settled: 1.72 eV with the Fermi level in mid-gap (2.13 eV at the valence-band top and −0.96 eV at the conduction-band bottom), under the conditions of growth that favour the defect most, with a chemical potential, counted from the element at 0 K, of −1.08 eV for Br, in equilibrium with Br₂ gas at 1000 K and 1 bar. Under the conditions that favour it least, it costs 0.08 eV more. Where the energy is below zero, the defect would form until it had moved the Fermi level.", "At a charge of 0 the defect can capture an electron from the conduction-band bottom, which frees 3.09 eV. Its luminescence isn't settled, since its levels aren't, so these numbers are only for information. The atoms then move, by 6.7 amu^½ Å in mass-weighted distance, and give 1.47 eV to phonons, so the emission peaks at 1.62 eV. Of that relaxation, 0.41 eV is the correction for the cell's size, mostly for the ions' polarisation beyond it. The motion and its forces are only those within the cell. By the forces that set off that motion, the phonons' mean energy is 75 meV, and so the Huang–Rhys factor is 20. That makes the band 0.78 eV wide at half its height in the cold, and 0.83 eV at 300 K. The two states' parabolas cross 0.45 eV up, which is the classical barrier to capture without light. Any error in HSE06's gap passes into these energies.", "At a charge of +1 and −1 at least one starting structure didn't settle, or rearranged the whole cell, and is left out. At a charge of +1, r²SCAN+rVV10's own state would be stable. It is left out, since this method can't put a further hole's energy on the same footing as the trapped first one's, so the defect may well turn positive.", "These further numbers aren't settled. A state at a charge of +1 isn't counted, since this method can't put a further, loosely held hole on the same footing as the trapped first one. Another state at a charge of −1 isn't counted, since the whole cell rearranged. If they are counted, then by r²SCAN+rVV10's own states, at +1, 0 and −1, without the trapped one, (+1/−1) lies 1.62 eV above the valence-band top. The formation energy in mid-gap is then 1.60 eV, under the conditions of growth that favour the defect most.", "The remaining notes are on the crystal's structure and ground state.", "Its volume ends 5% smaller than in the measured structure from which it began. The calculation leaves out thermal and zero-point expansion."], "on_the_method": {"known_error": "This sort of defect wasn't checked systematically, but donors' levels deeper than 0.1 eV were 0.4 eV from measured ones on average, and anion vacancies' 0.6 eV; formation energies were 0.5 eV off for Schottky and Frenkel pairs, nearly all in halides, and a like calculation of neutral oxygen vacancies was 0.8 eV off."}}, "run_times": {"this_property": ["Our DFT code, r²SCAN single point, 2 runs (21 atoms): 8 s (45 k-points) and 10 s (250 k-points) on 4 vCPUs (AMD EPYC).", "Our DFT code, r²SCAN single point with band energies (21 atoms, 45 k-points, bands at 71 k-points): 7 s on 16 vCPUs (AMD EPYC).", "Our DFT code, r²SCAN single point with band energies (21 atoms, 45 k-points, bands at 4 k-points): 9 s on 4 vCPUs (AMD EPYC).", "Our DFT code, HSE06 single point (21 atoms, 36 k-points): 20 s on 16 vCPUs (Intel Xeon).", "Our DFT code, r²SCAN single point with band energies (21 atoms, 128 k-points, bands at 4 k-points): 12 s on 4 vCPUs (AMD EPYC).", "Our DFT code, r²SCAN DFPT Γ-point phonons, permittivity and Born charges with their ground state (21 atoms, 45 k-points, further k-points of its own for the field's response): 29 s on 16 vCPUs (AMD EPYC).", "pydefect, finite-size charge corrections, 25 runs: 2 to 4 s each on 4 vCPUs, summing to 75 s.", "Its runs, timed or not, include those on the perfect crystal, and any on an element, but not those behind its hull of competing phases."]}}